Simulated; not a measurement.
{"material": "amorphous In₅₄Al₂₅W₁₂Zn₉ oxide", "nominal_atomic_percent": {"Al": 9.49, "In": 20.49, "O": 62.05, "W": 4.55, "Zn": 3.42}, "how_its_cells_were_made": "The learned potential PET-MAD-S 1.6 cooled 6 melts of about 100 atoms (starting temperature 3000 to 3600 K) at 67 to 78 K/ps, with its pressure corrected to DFT's, to 45% of their starting temperature, and then to 300 K in a few ps. VASP, in r²SCAN+rVV10 without spin, then relaxed each glass's atoms and volume at 0 K. Springs kept the hot anions from pairing. So fast a quench leaves more disorder than a real glass has, and the composition may really crystallise or unmix.", "cell": "Number 2 of 6. One cell's values scatter about the glass's.", "atoms_in_the_cell": {"Al": 10, "In": 20, "O": 61, "W": 4, "Zn": 4}, "structure": {"method": "A learned potential's quench, last relaxed in r²SCAN+rVV10 by our DFT code.", "cubic_cell_side_angstrom": 10.689, "positions_angstrom": {"Al": [[9.61, 5.66, 8.14], [9.7, 1.32, 6.86], [4.0, 9.52, 8.47], [4.92, 2.8, 9.97], [4.01, 1.32, 7.66], [2.88, 4.87, 0.41], [1.61, 4.01, 2.91], [9.77, 2.82, 1.87], [3.71, 0.59, 0.15], [8.14, 5.53, 2.19]], "In": [[4.57, 7.18, 5.96], [0.75, 6.55, 5.82], [7.1, 7.5, 8.13], [6.32, 10.58, 6.08], [6.37, 5.37, 10.37], [7.71, 8.7, 0.78], [2.51, 6.48, 8.47], [10.44, 8.65, 8.71], [10.65, 5.75, 0.58], [8.6, 3.19, 9.5], [7.33, 0.11, 9.09], [10.26, 8.15, 2.87], [6.62, 1.71, 1.51], [4.22, 1.92, 4.0], [2.3, 8.52, 0.69], [2.71, 6.71, 3.32], [9.11, 0.4, 3.76], [1.62, 9.72, 6.05], [10.25, 0.12, 0.39], [7.57, 3.22, 4.44]], "O": [[4.35, 5.4, 7.28], [6.63, 8.3, 2.59], [3.65, 1.59, 9.42], [2.3, 2.37, 3.26], [10.62, 6.57, 9.42], [4.99, 1.53, 5.95], [9.16, 9.77, 2.04], [0.41, 0.04, 4.49], [5.34, 0.01, 8.12], [5.4, 0.08, 3.0], [8.91, 9.55, 9.88], [6.5, 5.48, 1.7], [3.76, 9.62, 10.21], [0.11, 1.26, 2.23], [4.18, 7.88, 7.92], [1.08, 7.01, 1.92], [9.67, 5.23, 6.31], [4.51, 4.48, 10.4], [10.55, 3.53, 3.31], [1.47, 5.24, 4.25], [6.52, 4.03, 6.08], [2.73, 6.61, 10.53], [3.3, 4.91, 2.23], [8.71, 1.75, 5.42], [5.3, 2.82, 8.15], [9.13, 7.39, 7.56], [6.64, 6.94, 6.24], [2.57, 0.42, 1.43], [2.97, 2.78, 7.16], [6.71, 2.99, 10.41], [2.98, 10.51, 7.39], [1.23, 9.42, 2.48], [8.51, 1.56, 8.17], [5.85, 2.98, 3.22], [0.29, 2.56, 6.61], [5.06, 9.12, 5.13], [1.3, 8.03, 7.44], [7.48, 9.49, 7.45], [1.26, 4.21, 1.13], [0.97, 1.81, 9.05], [3.78, 8.5, 2.28], [0.89, 9.5, 10.26], [7.77, 9.89, 4.76], [9.08, 4.39, 1.17], [9.42, 1.97, 0.29], [2.94, 0.13, 4.31], [6.61, 7.48, 10.1], [8.29, 2.08, 2.71], [2.24, 4.23, 9.45], [9.87, 7.7, 4.84], [7.95, 5.23, 8.91], [10.3, 10.3, 6.99], [1.52, 5.19, 7.2], [6.74, 10.61, 0.38], [4.05, 3.87, 4.97], [8.14, 5.13, 3.88], [8.97, 7.0, 1.59], [4.74, 6.72, 3.93], [4.68, 1.87, 0.88], [2.38, 7.84, 5.11], [10.31, 4.07, 8.72]], "W": [[1.65, 0.48, 3.02], [1.35, 3.25, 8.18], [5.19, 9.0, 3.29], [4.83, 3.81, 6.6]], "Zn": [[10.57, 3.83, 5.2], [8.96, 9.0, 6.1], [5.13, 4.91, 2.96], [8.24, 6.27, 5.43]]}}, "density": {"method": "The volume that VASP's r²SCAN+rVV10 gave after the learned potential's quench.", "known_error": "It was 4% from the measured density (root mean square) in 45 oxide glasses and dense films.", "g_per_cm3": 6.17}, "thermal_conductivity": {"method": "Calculated by the harmonic theory of Allen and Feldman, in r²SCAN+rVV10 without spin, by our plane-wave PAW DFT code. That relaxed the cell's atoms again at its volume, to 0.003 eV/Å, and found its force constants by perturbation theory, at 500 eV and Γ. They were interpolated to 4×4×4 wavevectors, with the long-ranged forces of the Born charges. A mode's diffusivity sums its couplings to the others by the heat flux, and we gave that sum's delta function a Gaussian's standard deviation of 1.1 meV, which is four spacings of the lower half of the modes. The modes have Bose–Einstein statistics, and the structure is frozen at every temperature. Anharmonicity, the long free paths of sound waves, any electrons' heat and a film's interfaces are left out.", "known_error": "It usually reads low, and it failed its check on films. For about 55 bulk oxide glasses at room temperature, it gave a median 0.8 of the measured value, and 0.65 to 1.1 for eight in ten. About a quarter of those were measured as diffusivities, which we multiplied by our own heat capacities. For 19 oxide and nitride films the median was 0.8 too, but that range was 0.5 to 1.6, and it predicted the changes between one laboratory's films no better than assuming none. In–Zn and In–Ga–Zn oxides read 0.45 to 0.75, and no oxide of Hf or Zr could be checked. Other temperatures are nearly unchecked, and the cold values can be much lower still, as Si₃N₄'s was at 100 K.", "at_300_k_w_per_m_k": 0.732, "along_x_y_and_z_at_300_k_w_per_m_k": [0.715, 0.714, 0.767], "by_temperature_w_per_m_k": {"100 K": 0.389, "150 K": 0.521, "200 K": 0.616, "250 K": 0.683, "300 K": 0.732, "400 K": 0.793, "500 K": 0.827, "600 K": 0.848}}, "dielectric_response": {"method": "Perturbation theory in r²SCAN+rVV10 by our DFT code, on a shifted 2×2×2 mesh, with the ions' part from the harmonic modes at Γ. One soft mode can dominate that part in a cell.", "known_error": "These weren't themselves checked against measurements. In 356 oxide cells both constants were a median 2% above those of a method in VASP, whose static constant erred by about 25% against measured oxides. That one was 1.6 to 1.8 times too high for five of nine films with much La or Zr, and only 0.4 to 0.6 of the four highest measured constants, those of Nb₂O₅, SrTa₂O₆, LaLuO₃ and a bismuth borate.", "electronic_dielectric_constant": 4.03, "static_dielectric_constant": 16.7, "mean_born_charges_e": {"Al": 2.99, "In": 3.29, "O": -2.1, "W": 5.82, "Zn": 2.22}}, "run_times": ["r²SCAN+rVV10 relaxation, perturbation theory with a field and Allen–Feldman sums in our DFT code (99 atoms): 471 s on 16 vCPUs (AMD EPYC)."]}